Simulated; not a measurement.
{"formula": "Ba2PtPuO6", "space_group": "C2/m", "property": "refractive index and optical absorption", "method": {"name": "r²SCAN by independent particles, moved to HSE06's gap, without excitons, local fields, phonons or spin–orbit coupling", "program": "dft", "known_error": "We have no test on magnets, and in our tests on 54 other crystals with direct gaps over 1.2 eV, it missed the refractive index measured below the gap by 3% on average."}, "notes": ["Spin–orbit coupling, which is left out, splits a partly filled f shell, and may change the gap and this spectrum markedly.", "The onsets share the error of HSE06's gap. We have no test on such magnets, and in our tests on four magnetic dioxides of actinides HSE06 missed the measured gap by 0.3 eV on average.", "Coordinates of k are in the reciprocal axes of the conventional cell.", "The remaining notes are on the crystal's structure and ground state.", "A partly filled 5f shell has several states in r²SCAN, and a calculation can end in one that is up to 0.1 eV per atom above the lowest, with another gap and another ranking of the magnetic orders.", "r²SCAN puts the filled 5f levels of plutonium too high and the empty ones too low, so the real gap may be much wider than r²SCAN's, as it was by 1.5 to 2 eV in our tests of three dioxides.", "The ground state's two gaps alone don't show whether spin–orbit coupling has inverted the bands.", "r²SCAN can choose the wrong magnetic order, or give one to a crystal that really has none."], "caution": "Some of these results are doubtful; see the notes after them.", "structure": {"cell": {"a": 11.304, "b": 5.76, "c": 5.433, "beta": 113.06}, "sites": [["Ba", "4i", 0.2328, 0, 0.7138], ["Pt", "2a", 0, 0, 0], ["Pu", "2d", 0, 0.5, 0.5], ["O", "4i", 0.3233, 0, 0.2455], ["O", "8j", 0.0626, 0.2393, 0.2908]], "relaxed_in": "r²SCAN", "starting_structure": "a calculated one from the Alexandria database"}, "values": {"refractive_index_at_long_wavelengths": 2.71, "electronic_permittivity": 7.36, "refractive_index_at_589_nm": 2.44, "refractive_index_at_589_nm_by_polarisation": {"along b": 2.23, "at 12° from a": 2.32, "at 12° from c": 2.86}, "birefringence_at_long_wavelengths": 0.698, "birefringence_at_589_nm": 0.624, "abbe_number": null, "onset_of_direct_absorption_at_1_per_μm_eV": 1.14, "onset_above_band_gap_eV": 0.11, "onset_of_direct_absorption_at_10_per_μm_eV": 1.3, "direct_absorption_at_589_nm_per_μm": 17, "efficiency_of_an_ideal_solar_cell_0.5_μm_thick_by_direct_absorption_percent": 29.1}, "ground_state": {"method": "r²SCAN", "program": "dft", "energy_above_hull_meV_per_atom": 24, "magnetic_order": "ferromagnetic", "kind_of_order_is_decided_in_this_method": false}, "notes_on_the_results": {"notes": ["Every transition is moved up by 0.83 eV, which makes the least direct gap 1.14 eV, as in HSE06. The band gap in HSE06 is 1.03 eV, and without phonons nothing is absorbed between the two.", "The transition across r²SCAN's least direct gap, at the zone-boundary point k = (0.5, 0.5, −0.5), is weak: its Kane energy 2|p|²/m is 0.26 eV, as a mean over polarisations. No transition at that point up to 3.0 eV higher has a mean Kane energy of 1 eV.", "Some polarisation reaches 1 per μm at 1.14 eV, and at 1.82 eV all of them do, a spread of 0.68 eV. The first polarisation lies along c and the last perpendicular to the bc plane, 85° apart.", "Up to 8 eV, the mean ε₂, smoothed by 0.1 eV, has 5 peaks, of which the lowest in energy and the most prominent are 4.4 at 1.3 eV, 5.1 at 2.7 eV, 2.8 at 3.7 eV and 5.3 at 7.1 eV.", "Light of 589 nm lies above the direct gap, so the index there is the real part of a complex one, which we haven't tested and which can change fast with the wavelength. The mean index rises by 0.1979 from 656 to 486 nm, for an Abbe number of 7.3, which doesn't count, since the crystal absorbs at or near those wavelengths.", "Sunlight (AM1.5G) offers 46.7 mA/cm² above the band gap of 1.03 eV, of which a film 500 nm thick on a mirror, with no reflection at its front, absorbs 42.9 by direct transitions. With only the radiative loss of a perfect absorber with that gap, a film's efficiency would be 29.1%. That is as uncertain as the absorption near the edge.", "The shift exceeds the gap that it corrects, so the strength of the absorption near the edge is uncertain. Where that absorption is strong, the index is uncertain too, even at long wavelengths. In a magnet one shift for all transitions is crude, and those within an ion's own shell, which colour many such crystals, are missing. With Pu, spin–orbit coupling could lower the edge by anything from almost nothing to about 1.2 eV, and no value from this spectrum is corrected for that. If p, d or f levels of Pt and Pu form a band edge, spin–orbit coupling mixes them, which can brighten a weak or forbidden transition, though not one that parity forbids, and can shrink the spread between polarisations. r²SCAN misplaces the f levels of Pu, so the transitions from or to them are unreliable.", "HSE06 can hold up moments and open a false gap in a compound of a 4d or 5d metal that is really a metal, as many ruthenates and molybdates are.", "The remaining notes are on the crystal's structure and ground state.", "The crystal lies 24 meV per atom above another structure of this formula, one built by analogy with a form of Ba₂CePtO₆, in space group Fm-3m.", "The ground state's moments on plutonium are the spins alone, without the orbital moments that spin–orbit coupling brings. The real moments on plutonium, and their order, may be quite different, or they may vanish.", "The magnetic order is undecided, since the lowest states are too close to rank with confidence."]}, "run_times": {"this_property": ["HSE06 single point with band energies, 2 runs (10 atoms, 50 k-points, bands at 6 k-points, spin-polarised): 4.4 to 4.5 min each on 16 vCPUs (Intel Xeon).", "PBEsol+U single point, 3 runs (10 atoms, 16 k-points, spin-polarised): 12 to 41 s each on 4 vCPUs (Intel Xeon), summing to 73 s.", "PBEsol+U search for the lowest filling of the orbitals (10 atoms, 16 k-points, spin-polarised, light settings): 83 s on 4 vCPUs (Intel Xeon).", "r²SCAN single point with independent-particle optics, 2 runs (10 atoms, 256 k-points, spin-polarised): 36 s (1 k-point for the optics, 40 empty bands) and 4.0 min (61 empty bands, k·p interpolation between the k-points) on 16 vCPUs (Intel Xeon).", "Together these used 3.8 vCPU-hours."]}}